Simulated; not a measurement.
{"formula": "Na2SrGeS4", "space_group": "R3c", "property": "relaxed structure and ground state", "method": {"name": "LDA", "program": "dft", "in_general": "The crystal is relaxed with density functional theory in a plane-wave PAW code, using LDA, the local density approximation, with spin. DFT starts from a learned potential's guess (PET-MAD or PET-OMat) where that lies near the starting structure, and from the starting structure too where the guess goes far. A few collinear magnetic orders are tried wherever a moment survives, and the relaxation keeps the starting symmetry unless such an order lowers it. All this is at 0 K, for perfectly ordered crystals, without zero-point energy, spin–orbit coupling, a Hubbard U or long-range dispersion forces.", "caveats": ["Its PAW files were made for PBE, and in tests two programs' LDA formation energies typically differed by 0.01 eV per atom, and by 0.02 in oxides."]}, "values": {"volume_Å3_per_atom": 21.76, "density_g_per_cm3": 3.19, "formation_energy_eV_per_atom": -1.239, "band_gap_eV": 2.57, "least_direct_gap_eV": 2.57, "magnetic_order": "none"}, "structure": {"cell": {"a": 23.058, "c": 6.805}, "sites": [["Na", "18b", 0.0061, 0.4642, 0], ["Na", "18b", 0.0679, 0.3576, 0.8137], ["Sr", "18b", 0.1449, 0.0091, 0.2735], ["Ge", "18b", -0.0006, 0.1893, 0.7757], ["S", "18b", 0.0019, 0.2543, 0.5291], ["S", "18b", 0.0072, 0.1026, 0.6775], ["S", "18b", 0.0759, 0.2523, 0.9929], ["S", "18b", 0.1875, 0.4261, 0.6138]], "relaxed_in": "LDA", "starting_structure": "a measured one from the Crystallography Open Database", "before_relaxation": {"space_group": "R3c", "cell": {"a": 23.543, "c": 6.946}, "sites": [["Na", "18b", 0.0043, 0.465, 0], ["Na", "18b", 0.0636, 0.3544, 0.8247], ["Sr", "18b", 0.1475, 0.0087, 0.2852], ["Ge", "18b", 0.0008, 0.1892, 0.7867], ["S", "18b", 0.0023, 0.2504, 0.5418], ["S", "18b", 0.0067, 0.1022, 0.6912], ["S", "18b", 0.0779, 0.2486, 0.9951], ["S", "18b", 0.1849, 0.4273, 0.6203]]}}, "measured": ["Measured at an unlisted temperature: a = 23.543 Å and c = 6.946 Å (Wu et al., Chemical Science, 2019; COD 1550650). The relaxed volume is 6.0% smaller. In the measured cell, the relaxed fractional coordinates put every atom within 0.13 Å of its measured place."], "notes_on_the_results": {"notes": ["Relaxed Na₂SrGeS₄: space group R3c, 48 atoms in the primitive cell, 21.76 Å³ per atom, 3.19 g/cm³", "Neighbours: Na1 has 6 S at 2.76 to 2.89 Å [NaS₆ octahedron, angles 78 to 101°]. Na2 has 6 S at 2.75 to 3.19 Å. Sr has 7 S at 2.93 to 3.14 Å. Ge has 4 S (2 at 2.20, 1 at 2.21 and 1 at 2.23 Å) [GeS₄ tetrahedron, angles 103 to 114°]. S1 has 1 Ge at 2.23 Å, 5 Na at 2.80 to 3.19 Å and 1 Sr at 3.14 Å. S2 has 1 Ge at 2.20 Å and 3 Sr (1 at 2.93, 1 at 2.94 and 1 at 2.98 Å). S3 has 1 Ge at 2.20 Å, 4 Na at 2.76 to 3.10 Å and 1 Sr at 3.07 Å. S4 has 1 Ge at 2.21 Å, 3 Na (1 at 2.75, 1 at 2.76 and 1 at 2.89 Å) and 2 Sr at 3.04 and 3.06 Å. The shortest Na–Na distance is 3.29 Å, Na–Ge 3.33 Å, Na–Sr 3.56 Å and Sr–Ge 3.58 Å.", "DFT ends in this structure both from the starting structure and from a learned potential's guess.", "Formation energy: −1.239 eV per atom, from bcc Na (space group Im-3m), fcc Sr (space group Fm-3m), Ge (space group Fd-3m) and orthorhombic S₈ (space group Fddd).", "Magnetism: no moments survive from a start with parallel spins.", "Band gap (LDA): 2.57 eV, direct, at Γ."]}, "run_times": {"this_calculation": ["The learned potential PET-MAD, first guess at the structure, which DFT may not use (48 atoms): 16 s on 4 vCPUs (Intel Xeon).", "LDA single point, 2 runs (48 atoms, 8 k-points, spin-polarised): 1.8 min each on 4 vCPUs (Intel Xeon).", "LDA single point (48 atoms, 54 k-points): 69 s on 16 vCPUs (Intel Xeon).", "LDA relaxation, 2 runs (48 atoms): 27 s (8 k-points, 7 steps) and 27 s (7 k-points, 5 steps) on 16 vCPUs (AMD EPYC).", "LDA single point with band energies (48 atoms, 8 k-points, bands at 26 k-points): 65 s on 16 vCPUs (Intel Xeon).", "LDA single point with band energies (48 atoms, 8 k-points, bands at 3 k-points): 47 s on 4 vCPUs (Intel Xeon).", "Together these used 68 vCPU-minutes."]}}